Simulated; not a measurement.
{"formula": "Hf3NiPd3As4", "space_group": "Pm", "property": "electric field gradients and quadrupole couplings", "method": {"name": "r²SCAN", "program": "our DFT code", "known_error": "In our tests on 74 crystals, 83 quadrupole couplings of various elements lay typically 10% from the measured ones, and within 25% four times in five, though small ones can be far off."}, "notes": ["The gradients are for atoms at rest. Vzz is the tensor's principal value of largest size. A coupling is the size of eQVzz/h, for the isotope's tabulated quadrupole moment Q (Stone, IAEA, INDC(NDS)-0833, 2021). A site's number counts its element's sites in the structure's order.", "Spin–orbit coupling is left out, which can move the gradients at and beside Hf. In our tests it moved some heavy elements' by next to nothing, and Bi's in Bi₂Se₃ by over half.", "The gradient at Ni is less sure than the known error says. In our repeats of gradients over 0.3 × 10²¹ V/m² that passed our other checks, our DFT code's and VASP's sizes differed by over a quarter at 17 of 48 sites of Ni and 12 of 44 of Ir, against 4% of all others."], "caution": "Some of these results are doubtful; see the notes after them.", "structure": {"cell": {"a": 6.555, "b": 3.865, "c": 7.588, "beta": 89.95}, "sites": [["Hf", "1a", 0, 0, 0], ["Hf", "1a", 0.4948, 0, 0.1273], ["Hf", "1b", 0.575, 0.5, 0.5077], ["Ni", "1b", 0.6666, 0.5, 0.8751], ["Pd", "1a", 0.4121, 0, 0.757], ["Pd", "1a", 0.8849, 0, 0.3851], ["Pd", "1b", 0.1843, 0.5, 0.2586], ["As", "1a", 0.2883, 0, 0.4465], ["As", "1a", 0.8027, 0, 0.7053], ["As", "1b", 0.2776, 0.5, 0.9331], ["As", "1b", 0.779, 0.5, 0.1776]], "relaxed_in": "r²SCAN", "starting_structure": "a calculated one from the Open Quantum Materials Database"}, "values": {"sites": {"Hf1": {"Vzz_1e21_V_per_m2": -8.79, "asymmetry": 0.35, "isotope": "177Hf", "quadrupole_coupling_size_MHz": 716, "highest_NQR_line_MHz": 152}, "Hf2": {"Vzz_1e21_V_per_m2": -6.67, "asymmetry": 0.18, "isotope": "177Hf", "quadrupole_coupling_size_MHz": 543, "highest_NQR_line_MHz": 116}, "Hf3": {"Vzz_1e21_V_per_m2": 10.9, "asymmetry": 0.46, "isotope": "177Hf", "quadrupole_coupling_size_MHz": 892, "highest_NQR_line_MHz": 187}, "Ni": {"Vzz_1e21_V_per_m2": 4.01, "asymmetry": 0.32, "isotope": "61Ni", "quadrupole_coupling_size_MHz": 15.7, "highest_NQR_line_MHz": 7.99}, "Pd1": {"Vzz_1e21_V_per_m2": null}, "Pd2": {"Vzz_1e21_V_per_m2": null}, "Pd3": {"Vzz_1e21_V_per_m2": null}, "As1": {"Vzz_1e21_V_per_m2": -2.72, "asymmetry": 0.95, "Vzz_axis": "along b", "isotope": "75As", "quadrupole_coupling_size_MHz": 20.5, "highest_NQR_line_MHz": 11.7}, "As2": {"Vzz_1e21_V_per_m2": -13.6, "asymmetry": 0.9, "Vzz_axis": "towards a neighbouring Hf", "isotope": "75As", "quadrupole_coupling_size_MHz": 103, "highest_NQR_line_MHz": 57.9}, "As3": {"Vzz_1e21_V_per_m2": 11.9, "asymmetry": 0.24, "Vzz_axis": "towards a neighbouring Pd", "isotope": "75As", "quadrupole_coupling_size_MHz": 89.8, "highest_NQR_line_MHz": 45.3}, "As4": {"Vzz_1e21_V_per_m2": 7.19, "asymmetry": 0.32, "Vzz_axis": "towards a neighbouring Ni", "isotope": "75As", "quadrupole_coupling_size_MHz": 54.1, "highest_NQR_line_MHz": 27.5}}}, "ground_state": {"method": "r²SCAN", "program": "our DFT code", "energy_above_hull_meV_per_atom": 13, "magnetic_order": "none"}, "notes_on_the_results": {"notes": ["In 10²¹ V/m², Vzz comes out as −3.44 (asymmetry 0.03) at Pd1, −3.78 (asymmetry 0.67) at Pd2 and +2.35 (asymmetry 0.51) at Pd3. That isn't given as a value, since it's what is left of large parts that cancel, on which our codes have disagreed.", "By Löwdin's projections, As2's p orbital along the axis of Vzz holds 1.35 electrons, and the two across it 1.22 each on average; As3's p orbital along the axis of Vzz holds 1.19 electrons, and the two across it 1.31 each on average; As4's p orbital along the axis of Vzz holds 1.27 electrons, and the two across it 1.30 each on average. These counts move charge from anions to cations, so they compare only between sites with like neighbours, and to about 0.03 electron. In our tests an imbalance of under 0.2 electron followed the gradient poorly.", "At Hf1, Hf2, Hf3 and Ni, a coarser mesh of k-points may change the gradient by up to a quarter, or by 0.04 × 10²¹ V/m² where it is small.", "Where the asymmetry is near 1, Vzz's sign and axis say little."]}, "run_times": {"this_property": ["Our DFT code, r²SCAN single point with electric field gradients, 2 runs (11 atoms): 32 s (448 k-points) and 63 s (924 k-points) on 16 vCPUs (AMD EPYC).", "Our DFT code, r²SCAN single point (11 atoms, 448 k-points): 50 s on 16 vCPUs (AMD EPYC).", "Together these used 39 vCPU-minutes."]}}